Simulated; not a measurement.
{"material": "amorphous Sn₆₆Zn₃₄ oxide", "nominal_atomic_percent": {"O": 62.41, "Sn": 24.81, "Zn": 12.78}, "how_its_cells_were_made": "The learned potential PET-MAD-S 1.6 cooled 6 melts of about 101 atoms (starting temperature 3400 to 3700 K) at 74 to 82 K/ps, with its pressure corrected to DFT's, to 45% of their starting temperature, and then to 300 K in a few ps. VASP, in r²SCAN+rVV10 without spin, then relaxed each glass's atoms and volume at 0 K. Springs kept the hot anions from pairing. So fast a quench leaves more disorder than a real glass has, and the composition may really crystallise or unmix.", "cell": "Number 4 of 6. One cell's values scatter about the glass's.", "atoms_in_the_cell": {"O": 63, "Sn": 25, "Zn": 13}, "structure": {"method": "A learned potential's quench, last relaxed in r²SCAN+rVV10 by our DFT code.", "cubic_cell_side_angstrom": 10.784, "positions_angstrom": {"O": [[10.75, 1.91, 4.86], [1.49, 4.97, 4.26], [8.34, 8.02, 9.34], [7.34, 4.95, 4.55], [3.89, 5.69, 0.27], [2.73, 8.33, 10.49], [4.31, 4.43, 2.97], [10.44, 7.13, 2.79], [5.04, 6.89, 5.06], [6.04, 8.04, 10.6], [8.02, 7.37, 3.55], [10.26, 3.33, 0.32], [1.89, 3.7, 1.86], [5.66, 6.75, 2.09], [8.03, 9.08, 5.47], [0.2, 6.0, 8.04], [7.35, 4.38, 1.89], [8.49, 1.3, 1.12], [0.54, 1.42, 2.2], [7.36, 6.76, 6.96], [2.39, 2.26, 4.15], [6.89, 2.0, 9.33], [0.49, 6.29, 10.68], [3.13, 1.43, 0.79], [3.85, 9.54, 1.65], [2.82, 10.05, 4.39], [4.4, 3.04, 9.0], [0.93, 0.56, 10.28], [9.82, 9.25, 7.28], [0.57, 9.22, 4.6], [5.11, 5.76, 7.9], [1.02, 0.74, 7.48], [8.84, 9.32, 0.97], [10.06, 6.74, 5.65], [9.64, 4.03, 3.49], [8.6, 5.14, 9.1], [8.69, 6.45, 0.9], [1.66, 9.1, 7.94], [9.79, 4.18, 6.24], [3.67, 1.2, 6.44], [9.19, 10.23, 3.54], [1.82, 3.91, 9.71], [6.07, 9.76, 3.81], [2.38, 6.86, 5.76], [4.16, 4.53, 5.61], [5.44, 2.75, 1.13], [7.65, 1.95, 3.86], [6.19, 4.94, 10.24], [10.06, 2.82, 8.64], [6.98, 3.74, 6.81], [8.94, 0.17, 9.45], [1.54, 3.7, 6.79], [8.7, 1.51, 6.36], [6.75, 9.92, 8.32], [0.07, 8.73, 9.97], [0.81, 9.5, 1.62], [6.25, 0.53, 6.01], [2.8, 6.43, 8.37], [3.77, 0.1, 9.5], [4.0, 9.27, 6.64], [4.86, 1.22, 3.44], [6.04, 0.09, 0.39], [3.0, 7.2, 2.72]], "Sn": [[5.03, 1.65, 10.28], [2.98, 10.67, 7.72], [5.98, 5.35, 6.08], [2.45, 10.27, 0.38], [4.21, 7.62, 0.99], [0.74, 3.25, 3.43], [8.58, 5.62, 2.84], [7.73, 0.15, 4.73], [9.63, 8.26, 4.39], [5.45, 4.8, 1.41], [3.71, 4.86, 9.2], [3.41, 5.81, 4.14], [10.24, 7.78, 0.91], [8.29, 3.3, 5.19], [9.89, 0.1, 1.79], [4.59, 10.78, 5.01], [0.84, 5.52, 6.09], [1.36, 7.42, 9.2], [1.36, 2.5, 0.39], [10.59, 4.61, 9.58], [10.73, 2.38, 6.83], [7.4, 9.7, 10.27], [7.39, 6.49, 10.17], [10.66, 10.3, 8.7], [7.95, 8.61, 7.4]], "Zn": [[5.37, 10.67, 2.18], [8.99, 5.77, 7.18], [1.92, 8.71, 3.14], [8.9, 2.04, 10.13], [6.18, 7.81, 3.76], [7.27, 2.45, 2.03], [1.92, 8.75, 5.88], [4.05, 7.3, 7.03], [3.67, 2.55, 2.67], [1.33, 0.54, 4.36], [3.12, 2.96, 5.85], [6.9, 3.85, 8.74], [7.2, 1.03, 7.67]]}}, "density": {"method": "The volume that VASP's r²SCAN+rVV10 gave after the learned potential's quench.", "known_error": "It was 4% from the measured density (root mean square) in 45 oxide glasses and dense films.", "g_per_cm3": 6.39}, "thermal_conductivity": {"method": "Calculated by the harmonic theory of Allen and Feldman, in r²SCAN+rVV10 without spin, by our plane-wave PAW DFT code. That relaxed the cell's atoms again at its volume, to 0.003 eV/Å, and found its force constants by perturbation theory, at 500 eV and Γ. They were interpolated to 4×4×4 wavevectors, with the long-ranged forces of the Born charges. A mode's diffusivity sums its couplings to the others by the heat flux, and we gave that sum's delta function a Gaussian's standard deviation of 1 meV, which is four spacings of the lower half of the modes. The modes have Bose–Einstein statistics, and the structure is frozen at every temperature. Anharmonicity, the long free paths of sound waves, any electrons' heat and a film's interfaces are left out.", "known_error": "It usually reads low, and it failed its check on films. For about 55 bulk oxide glasses at room temperature, it gave a median 0.8 of the measured value, and 0.65 to 1.1 for eight in ten. About a quarter of those were measured as diffusivities, which we multiplied by our own heat capacities. For 19 oxide and nitride films the median was 0.8 too, but that range was 0.5 to 1.6, and it predicted the changes between one laboratory's films no better than assuming none. In–Zn and In–Ga–Zn oxides read 0.45 to 0.75, and no oxide of Hf or Zr could be checked. Other temperatures are nearly unchecked, and the cold values can be much lower still, as Si₃N₄'s was at 100 K.", "at_300_k_w_per_m_k": 0.834, "along_x_y_and_z_at_300_k_w_per_m_k": [0.795, 0.895, 0.813], "by_temperature_w_per_m_k": {"100 K": 0.461, "150 K": 0.612, "200 K": 0.714, "250 K": 0.785, "300 K": 0.834, "400 K": 0.894, "500 K": 0.926, "600 K": 0.945}}, "dielectric_response": {"method": "Perturbation theory in r²SCAN+rVV10 by our DFT code, on a shifted 2×2×2 mesh, with the ions' part from the harmonic modes at Γ. One soft mode can dominate that part in a cell.", "known_error": "These weren't themselves checked against measurements. In 356 oxide cells both constants were a median 2% above those of a method in VASP, whose static constant erred by about 25% against measured oxides. That one was 1.6 to 1.8 times too high for five of nine films with much La or Zr, and only 0.4 to 0.6 of the four highest measured constants, those of Nb₂O₅, SrTa₂O₆, LaLuO₃ and a bismuth borate.", "electronic_dielectric_constant": 4.32, "static_dielectric_constant": 17.6, "mean_born_charges_e": {"O": -2.07, "Sn": 4.07, "Zn": 2.23}}, "run_times": ["r²SCAN+rVV10 relaxation, perturbation theory with a field and Allen–Feldman sums in our DFT code (101 atoms): 692 s on 16 vCPUs (Intel Xeon)."]}